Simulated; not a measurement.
{"step": "Co(CO)3(NO)* → Co(CO)2(NO)* + CO*", "face": "Co(0001)", "about": "Part of a network of reactions for the thermal atomic layer deposition of Co on itself. The slab was cut from the crystal at rev-vdW-DF2's lattice (a = 2.478, c = 4.003 Å), and is 6.0 Å thick, with its lowest 50% of atoms held. It's a magnet in rev-vdW-DF2, with up to 1.7 μB on an atom, and the learned potentials that proposed its structures take no spin. In rev-vdW-DF2's tests of this slab with Cl, CO and an adatom, a finer k-mesh than the energies' moved an energy of adsorption by up to 0.02 eV (1.2%), a wider cell (where the site was the same) by 0.01 eV (0.7%), and more held layers by 0.02 eV (0.9%), where the percentages are of those energies' mean size. r²SCAN+rVV10 makes the clean slab a stronger magnet than rev-vdW-DF2 does (1.80 μB an atom against 1.67), and can stand apart on it: counted from CH₄ and H₂, it puts a C atom 0.67 eV higher, against at most 0.13 on the pure metals without spin.", "method": "Plane-wave PAW DFT in our DFT code. rev-vdW-DF2 made the structures and vibrations, from starts that learned potentials proposed, and r²SCAN+rVV10, optB88-vdW and RPBE are single points on those structures. optB88-vdW is close kin to rev-vdW-DF2, so their agreement shows little, and RPBE has no dispersion, so it binds large fragments too weakly. A star marks what is adsorbed. Each fragment is alone in its cell on a clean face, where a film that grows is crowded and rough. Energies are electronic, with no zero-point energy unless they say so. The slab is Co64, with its lowest 32 atoms held, in a cell of 0.85 nm² by 25 Å, with a dipole correction. Its k-mesh is 2×2 shifted for structures and 3×3 shifted for energies, which are extrapolated from a Gaussian smearing of 0.2 eV. Each energy had a search for lower electronic states. rev-vdW-DF2's also tested for a magnet, and the other methods have spin only where it found one. Wavenumbers are with the slab held still, so by the reduced mass the stretch of a bond to one of its atoms is too low, by up to about half where that atom is much the lighter. Reactants and products are each at their lowest found, and apart, from runs that aren't among those timed here. For a metal complex that any cycle doses, a whole silane, H2, O2, O3 and N2O, that is only among the forms in which it lands from the gas. Free molecules and solids were relaxed in rev-vdW-DF2 too, in cells and meshes of their own, and each method has one cutoff for them and the slab. Atoms count as bonded within 1.22 times the sum of their covalent radii plus 0.1 Å, and hollows of different stacking aren't told apart.", "search": "The learned potential PET-MAD began 18 scans and 40 guesses with the bonds half made, and refined the lowest, which it also tried at 24 other places. Another learned potential climbed from 32 copies of the lowest tops. DFT tried 3 of the lowest paths, and a lower one may exist. Moves between sites and conformers are taken to be faster than the step. One calculator jumped between all these structures, which is the likely cause of any warning on its trajectory's energy.", "known_errors": ["Against 15 barriers of small molecules on Ru, Rh, Ir and NiAl, derived from measurements (three are those of functionals that match molecular beams, one of them RPBE), the mean absolute error was 0.41 eV (46% of the mean size) in rev-vdW-DF2, 0.50 (55%) in r²SCAN+rVV10, 0.35 (39%) in optB88-vdW and 0.16 (18%) in RPBE. On average rev-vdW-DF2 put the 7 from the gas 0.56 eV (77%) too low, the 5 splittings on the surface 0.29 eV (31%) too low and the 3 recombinations 0.28 eV (22%) too high. In rev-vdW-DF2, 29 differences between them of over 0.2 eV (0.87 on average) were 58% off, and 86% had the right sign. So rev-vdW-DF2 missed our pass mark (0.2 eV and 25%, with differences under 50% off and 85% right in sign). RPBE met it. Trends between faces are barely tested. No measured case had a halogen, a precursor or a large ligand, or was on Mo or a silicide.", "In all 26 whole reactions that were checked against tabulated enthalpies (of metal halides, carbonyls and RuO₄), all four methods put the way from the gaseous precursor to the film too far uphill, by a mean 1.6 to 1.9 eV a molecule (47% to 57% of the mean size). Their spread doesn't show this error, and how it's shared among the steps is unknown.", "A random 162 steps were searched again on PET-MAD alone, about three times as hard and from another seed. In rev-vdW-DF2 its top was over 0.1 eV lower (about 14% of a typical barrier) in 24, and that much higher in 11. Only 10 of the lower ones were converged saddles that lead to the products, and those were at most 0.5 eV lower.", "As a test of the program alone, VASP made r²SCAN+rVV10 single points on the same structures for 1099 steps of smaller fragments without spin. Its barriers differed from our DFT code's by a mean 0.004 eV (0.6% of their mean size), and by at most 0.03."], "outcome": "On the lowest proposed path DFT found no saddle, and its start relaxed straight to the products. The top is no stationary point: DFT relaxed it with its reacting coordinates held where PET-MAD's path was highest, and with springs on any other bond within the adsorbate that was about to part. Its distances from the slab were held too, as a first relaxation slid away from that point or was otherwise unsound.", "top_above_the_reactants_eV": {"rev-vdW-DF2": 0.28, "optB88-vdW": 0.32, "RPBE": 0.55}, "top_above_the_free_molecule_eV": {"rev-vdW-DF2": -2.61, "optB88-vdW": -2.42, "RPBE": -0.05, "signs": "agree"}, "reaction_energy_eV": {"rev-vdW-DF2": -0.18, "r²SCAN+rVV10": -0.28, "optB88-vdW": -0.17, "RPBE": -0.13, "range": "0.15 eV, 79% of their mean size (0.11 eV without RPBE)", "signs": "agree"}, "rates": {"about": "By transition-state theory, at kT/h over the highest in free energy of the top and the two sides, with no tunnelling, diffusion or count of equivalent paths. Where two fragments meet, a constant is per site, and is to be multiplied by both coverages. The adsorbate's atoms vibrate harmonically on a rigid slab, with imaginary modes and those under 50 cm⁻¹ raised to that, which understates the entropy of what is loosely bound.", "°C": [200, 300, 400], "forward": {"rev-vdW-DF2_zero_point_change_to_the_top_eV": -0.07, "rev-vdW-DF2_prefactor_over_the_top_at_300_°C_per_s": "2.1e+12", "log10_rate_constant_per_s": {"rev-vdW-DF2": [10.0, 10.4, 10.8], "r²SCAN+rVV10": [13.0, 13.0, 12.9], "optB88-vdW": [9.6, 10.1, 10.5], "RPBE": [7.1, 8.1, 8.7], "range": [5.9, 4.9, 4.2], "range_without_RPBE": [3.4, 2.9, 2.4]}}, "backward": {"rev-vdW-DF2_zero_point_change_to_the_top_eV": 0.01, "rev-vdW-DF2_prefactor_over_the_top_at_300_°C_per_s": "7.5e+11", "log10_rate_constant_per_s": {"rev-vdW-DF2": [6.8, 7.7, 8.3], "r²SCAN+rVV10": [8.8, 9.4, 9.7], "optB88-vdW": [6.6, 7.5, 8.1], "RPBE": [4.5, 5.8, 6.7], "range": [4.3, 3.6, 3.0], "range_without_RPBE": [2.2, 1.9, 1.6]}}, "from_the_gas": {"about": "Of an ideal gas that is trapped at every collision, and then either leaves or takes this step, on 15 sites a nm².", "collisions_per_site_and_s_at_10_Pa": [6100.0, 5600.0, 5100.0], "log10_chance_per_collision": {"rev-vdW-DF2": [0.0, 0.0, 0.0], "r²SCAN+rVV10": [0.0, 0.0, 0.0], "optB88-vdW": [0.0, 0.0, 0.0], "RPBE": [-5.9, -6.1, -6.2], "range": [5.9, 6.1, 6.2], "range_without_RPBE": [0.0, 0.0, 0.0]}}}, "in_rev-vdW-DF2": {"apart": {"Co(CO)3(NO)*": "Co to 2 Co; C to 3 Co (×2); O to 1 Co (×2); N to 3 Co", "Co(CO)2(NO)*": "Co to 3 Co; C to 3 Co; C to 2 Co; N to 3 Co", "CO*": "C to 3 Co"}, "along_the_path": {"top": {"eV_against_the_top_on_the_structures_mesh": 0.0, "parting_Co1–C4_Å": 2.63, "bonded": "Co to 3 Co; C to 3 Co (×3); N to 2 Co; O to 1 Co"}, "after": {"eV_against_the_top_on_the_structures_mesh": -0.22, "parting_Co1–C4_Å": 2.95, "bonded": "Co to 3 Co; C to 3 Co (×3); N to 2 Co; O to 1 Co"}}, "at_the_top": {"bonds_to_the_slab_Å": {"Co1–Co(s)": [2.37, 2.4, 2.64], "C2–Co(s)": [1.83, 1.93, 2.09], "C4–Co(s)": [1.85, 1.9, 2.21], "C6–Co(s)": [1.82, 2.0, 2.08], "N8–Co(s)": [1.85, 1.88], "O9–Co(s)": [1.94]}, "own_bonds_Å": {"Co1–O3": 2.05, "C2–O3": 1.25, "C4–O5": 1.2, "Co1–C6": 2.2, "Co1–O7": 2.05, "C6–O7": 1.23, "Co1–N8": 1.95, "N8–O9": 1.31}, "bader_charge_e": -1.82, "bader_charges_e": {"Co1": 0.89, "C2": 0.39, "O3": -1.06, "C4": 0.54, "O5": -1.06, "C6": 0.42, "O7": -1.06, "N8": -0.37, "O9": -0.51}, "work_function_eV": {"clean": 5.21, "with_it": 5.75}, "d_band_centre_of_the_bonded_atoms_when_clean_eV": -1.39, "moment_of_the_cell_μB": {"clean": 106.89, "with_it": 103.29}, "largest_move_of_a_slab_atom_Å": 0.14, "wavenumbers_cm-1": "64i 87 98 129 152 172 191 204 211 254 269 284 295 308 311 320 330 378 407 410 413 420 530 1021 1435 1547 1664", "structure_Å": "Co1 0.00 0.00 2.01; C2 -0.08 2.32 1.33; O3 -0.08 1.98 2.53; C4 -2.56 -0.16 1.42; O5 -2.53 -0.13 2.62; C6 -0.33 -2.09 1.42; O7 -0.18 -1.94 2.63; N8 1.85 -0.12 1.41; O9 2.81 -0.87 1.91; Co(s) -1.51 -1.11 0.14; Co(s) 0.91 -1.07 0.10; Co(s) -0.35 1.08 -0.12; Co(s) -1.52 3.18 0.07; Co(s) 0.92 3.20 0.07; Co(s) -2.80 1.04 0.02; Co(s) -3.99 -1.12 0.04; Co(s) -0.29 -3.26 0.03; Co(s) 2.19 1.07 0.04; Co(s) 3.47 -1.15 0.11"}}, "doubts": ["Some of these results are doubtful; see the notes after them."], "notes_on_the_results": {"doubts": ["Co(CO)3(NO)* has a ligand that touches its Co only by another atom than the usual N, which is 2.54 Å away.", "Co(CO)2(NO)* has a ligand that touches its Co only by another atom than the usual N, which is 2.62 Å away.", "The top changes the cell's moment by -3.6 μB in rev-vdW-DF2, but by -1.2 in r²SCAN+rVV10, so their magnetic states may differ.", "On PET-MAD the molecule broke as it landed in 21 of 112 tries, so it probably also has a faster way to split than this one."]}, "run_times": ["a search for a fragment's poses with the learned potential PET-MAD (73 atoms): 2,789 s on 16 vCPUs (Intel Xeon).", "a search for a step's saddles with the learned potential PET-MAD (73 atoms): 1,961 s on 16 vCPUs (AMD EPYC).", "rev-vdW-DF2 search for a saddle and its ends in our DFT code, with the learned potential PET-MAD choosing the steps, 3 runs (73 atoms): 989 to 3,342 s each on 16 vCPUs (AMD EPYC).", "rev-vdW-DF2 relaxation of a slab in our DFT code (64 atoms): 82 s on 16 vCPUs (Intel Xeon).", "rev-vdW-DF2 single point on a slab in our DFT code, with a search for lower electronic states, 3 runs (64 to 73 atoms): 125 to 462 s each on 16 vCPUs (AMD EPYC, Intel Xeon).", "r²SCAN+rVV10 single point on a slab in our DFT code, with a search for lower electronic states, 2 runs (64 to 73 atoms): 301 to 730 s each on 16 vCPUs (AMD EPYC, Intel Xeon).", "optB88-vdW single point on a slab in our DFT code, with a search for lower electronic states, 2 runs (64 to 73 atoms): 136 to 262 s each on 16 vCPUs (AMD EPYC).", "RPBE single point on a slab in our DFT code, with a search for lower electronic states, 2 runs (64 to 73 atoms): 103 to 338 s each on 16 vCPUs (AMD EPYC, Intel Xeon).", "searches for saddles and their ends with a learned potential, and not DFT (73 atoms): 24 s on one shared H100.", "rev-vdW-DF2 relaxation of a held top in our DFT code, with the learned potential PET-MAD choosing the steps, 2 runs (73 atoms): 130 to 323 s each on 16 vCPUs (AMD EPYC, Intel Xeon).", "rev-vdW-DF2 force constants of an adsorbate by finite differences in our DFT code, 2 runs (73 atoms): 555 to 925 s each on 16 vCPUs (AMD EPYC, Intel Xeon)."]}